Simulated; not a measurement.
{"formula": "Zn4OS3", "space_group": "P-43m", "property": "surface energy and band edges", "of": {"face": "(1 0 0)", "terminations": ["half a plane of Zn, with OS at 1.18 Å beneath it as cut", "half a plane of Zn, with 2 S at 1.41 Å beneath it as cut"]}, "method": {"name": "r²SCAN on a slab, with HSE06 for the band edges that are marked so", "program": "dft", "known_error": "In our tests on ten faces, ionisation energies were on average 0.4 eV off in HSE06 and 0.8 in r²SCAN, and up to 1.1 and 1.7 too low (MgO), and seven faces' affinities 0.3 and 0.4 eV off on average, and up to 0.9 and 1.2; the surface energy is untested."}, "notes": ["The cut leaves half of one plane on each side, and a face that ends in a whole plane can have very different values.", "The cut breaks 11.2 Zn–S (2.32 Å) and 3.7 Zn–O (2.04 Å) bonds per nm², for the two new faces together.", "The slab's two sides differ, so its energy and stress are their means, and any pair of numbers is in the order of the terminations.", "The slab is bare and stoichiometric. A learned potential (PET-OMat) chose its cut and starting positions, from which r²SCAN relaxed it, with its middle held. A reconstruction may have been missed.", "The remaining notes are on the crystal's structure and ground state.", "The gap of an oxide of Zn, Cd, In or tetravalent Sn in r²SCAN is often half the real one."], "caution": "Some of these results are doubtful; see the notes after them.", "structure": {"cell": {"a": 5.178}, "sites": [["Zn", "4e", 0.2276, 0.2276, 0.2276], ["O", "1a", 0, 0, 0], ["S", "3c", 0, 0.5, 0.5]], "relaxed_in": "r²SCAN", "starting_structure": "a calculated one from the Open Quantum Materials Database", "slab": {"atoms": 32, "thickness_A": 20.7, "surface_cell": {"a": 5.18, "b": 5.18, "gamma": 90.0}}}, "values": {"mean_surface_energy_J_per_m2": 0.77, "ionisation_energy_eV": [5.62, 5.75], "electron_affinity_eV": [4.08, 4.21], "ionisation_energy_hse06_eV": [6.04, 6.19], "electron_affinity_hse06_eV": [3.75, 3.9], "mean_tensile_surface_stress_averaged_over_directions_N_per_m": -0.6, "outer_atoms_move_out_from_slab_middle_A": [{"Zn": -0.91}, {"Zn": -1.11}]}, "ground_state": {"method": "r²SCAN", "program": "dft", "energy_above_hull_meV_per_atom": 79, "magnetic_order": "none"}, "notes_on_the_results": {"notes": ["Relaxing moves Zn atoms by up to 1.2 Å, so the values are of a face that has rearranged, and may no longer end as it was cut."]}, "run_times": {"this_property": ["The learned potential PET-OMat, first guess at the structure, which DFT may not use (8 atoms): 10 s on 4 vCPUs (Intel Xeon).", "The learned potential PET-OMat, screening and relaxations of candidate slabs, 4 runs (at most 128 atoms): from 39 s (1 face) to 4.7 min (9 faces) on 16 vCPUs (AMD EPYC), summing to 8.2 min.", "r²SCAN single point, 10 runs: from 14 s (40 atoms, 12 k-points, cell with vacuum) to 6.4 min (112 atoms, 32 k-points, cell with vacuum) on 16 vCPUs, summing to 27 min.", "r²SCAN single point, 10 runs: from 6 s (8 atoms, 80 k-points) to 35 s (32 atoms, 16 k-points, cell with vacuum) on 4 vCPUs, summing to 3.2 min.", "r²SCAN relaxation in a fixed cell, 2 runs (24 atoms, cell with vacuum): 19 s (12 k-points, 4 steps) and 48 s (16 k-points, 5 steps) on 4 vCPUs.", "r²SCAN relaxation in a fixed cell, 2 runs (cell with vacuum, 5 steps): 17 s (32 atoms, 16 k-points) and 27 s (40 atoms, 12 k-points) on 16 vCPUs (AMD EPYC).", "r²SCAN single point with band energies, 2 runs (cell with vacuum): 27 s (32 atoms, 16 k-points, bands at 24 k-points) and 46 s (40 atoms, 12 k-points, bands at 22 k-points) on 16 vCPUs (AMD EPYC).", "r²SCAN single point with band energies, 2 runs (8 atoms, bands at 1 k-point): 5 s (5×5×5 k-mesh) and 6 s (54 k-points) on 4 vCPUs (AMD EPYC).", "HSE06 single point with band energies (8 atoms, 5×5×5 k-mesh, bands at 2 k-points): 15 s on 16 vCPUs (AMD EPYC).", "HSE06 single point, 2 runs (24 atoms, cell with vacuum): 22 s (9 k-points) and 30 s (6 k-points) on 16 vCPUs (AMD EPYC).", "Together these used 10 vCPU-hours.", "These runs were for 5 cuts of its faces together."]}}